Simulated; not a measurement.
{"material": "amorphous SiO₂/largely crystalline HfO₂ with an oxide layer of 75% Na and 25% Dy", "family": "dipole layers between amorphous silica and largely crystalline hafnia", "design": {"dopant": "Na", "codopant": "Dy", "share": 25}, "added_cations_1e14_per_cm2": {"Dy": 1.81, "Na": 5.44}, "method": "Learned potentials made this structure. NEP89 quenched the two films, and PET-MAD relaxed them, and then, with every mass set to 25 u, melted the middle of the stack at 5000 K, held it at 3200 K for 4.5 ps, cooled it to 1400 K in 9 ps and then to 100 K, and relaxed it. r²SCAN in our DFT code at 500 eV (PAW, Γ point, dipole correction) then relaxed it for up to 12 steps, towards 0.12 eV/Å. Atoms tagged 0 stayed where the potentials put them, and those tagged 2 moved as one body. The undoped stacks' and crystalline oxides' values were calculated beforehand in our DFT code, with the same PAW files. A threshold shift is the vacuum step of a blank, which is the same stack with a layer of HfO₂, less this stack's. The learned potential is poor for open 4f shells, so it melted Y in place of Dy, and only the DFT relaxation tells the two apart. There Dy is trivalent, with its 4f electrons held in the core, so their levels are left out of the gap.", "check_against_measurements": "This method missed its check: for six elements, differences between mean shifts were 0.32 V off, where 0.25 was allowed and predicting no change gives 0.44. That supports a large change's direction, and not its size. The other quantities are unchecked. Measured with Dy alone, in other stacks: about −0.25 V from a 1 nm cap, of which an unknown share reached the interface (Van Elshocht et al., Journal of Vacuum Science and Technology B 27, 209, 2009). No measured shift was compared for Na.", "limits": "There is no silicon channel, gate metal or fixed charge, and the layer was put at the interface by hand. The potentials have no explicit long-range electrostatics. PET-MAD's energies favour large dipoles more than r²SCAN's do, so it probably exaggerates differences between layers. The slab's free faces can set its gap. The melt's height is fixed by an assumed volume for each oxide, which the added thickness mostly repeats.", "note": "This is one small glass. Its step scatters from glass to glass by 0.6 to 1.2 V, depending on the layer, so only the mean of many is a prediction. A state's shares are as our DFT code divides it among the atoms, and another division would give other shares.", "caution": "Some of these results are doubtful; see the notes after them.", "zero_of_the_shifts": "The blank only adds HfO₂ to HfO₂, which should shift nothing, yet its vacuum step lies 0.26 ± 0.05 V from that of the stack with no layer, for an unknown cause. So the zero of these shifts is unsure by about that much, and those from the blank were mostly more negative than the measured ones.", "threshold_shift_of_all_cells_V": {"mean": -1.34, "standard_error": 0.082, "cells": 127, "mean_from_the_stack_with_no_layer": -1.087}, "r2SCAN": {"vacuum_step_hafnia_less_silica_eV": -1.07, "slab_gap_eV": 3.394, "highest_filled_state_shares": {"O": 0.93, "Si": 0.04, "Hf": 0.0, "Na": 0.03, "Dy": 0.0}, "lowest_empty_state_shares": {"O": 0.57, "Si": 0.41, "Hf": 0.0, "Na": 0.03, "Dy": 0.0}, "threshold_shift_V": -0.45, "largest_force_left_eV_per_angstrom": 0.091, "dopants": {"Dy": {"effective_coordination_number": 5.09, "oxygen_bond_angstrom": 2.226, "share_of_its_oxygens_on_Si": 0.36, "share_of_its_oxygens_on_Hf": 0.64}, "Na": {"effective_coordination_number": 3.9, "oxygen_bond_angstrom": 2.328, "share_of_its_oxygens_on_Si": 0.86, "share_of_its_oxygens_on_Hf": 0.29}}, "Si_O_Si_bridges": 41, "oxygens_on_one_Si": 13, "O_O_bonds": 0}, "structure_from_the_learned_potentials": {"cell_angstrom": [10.5, 10.5, 29.0], "elements": "O Si O Si O O O Si O O Si Si O O Si Si O Si O Si O O O O O O Si O O Si Si O Si O O O O O O O O O Si O Si Si Si Si O O O O O O O O Si Si O O O O Si Si O O Si O O O O Si O O Hf O Hf O O O O O O O Hf Hf O Hf O O O O O O O O O O O Hf O Hf O O O Hf Hf O Hf O Hf O O O O Hf O O O O O Hf Hf Hf O Hf O Hf O O O O O Hf Hf O Hf Hf Hf O Hf O Hf O Na O Na Na O O O Dy Na O O Na Dy Na", "tags": "10011010111001110001011000111001110010000001100101111000100010110011111012112111111111122212211122222221211122212221212122211111222121122221112211111111111111", "positions_angstrom": [[8.463, 2.585, 15.422], [8.084, 5.656, 6.904], [2.458, 1.23, 8.101], [2.476, 3.693, 11.709], [4.172, 6.48, 10.282], [4.621, 7.228, 5.809], [2.342, 3.07, 10.214], [8.967, 0.831, 7.489], [0.524, 6.819, 13.656], [5.231, 9.981, 14.153], [4.324, 5.894, 11.792], [7.81, 8.662, 7.106], [7.625, 8.585, 8.739], [3.213, 6.548, 12.81], [1.572, 6.412, 12.495], [6.947, 2.81, 11.144], [8.011, 5.58, 8.533], [2.859, 3.557, 6.071], [8.404, 7.239, 6.577], [8.554, 0.541, 11.885], [5.014, 1.647, 7.547], [4.195, 2.366, 14.894], [7.37, 4.374, 10.867], [6.356, 9.006, 6.474], [0.539, 3.223, 8.269], [4.599, 8.04, 8.273], [0.923, 0.619, 16.197], [8.054, 6.925, 10.764], [7.389, 8.183, 13.867], [5.016, 5.669, 6.223], [3.93, 6.607, 8.699], [8.268, 1.816, 10.955], [1.219, 7.403, 9.547], [1.378, 4.852, 12.009], [9.648, 1.973, 6.54], [4.716, 5.544, 7.801], [1.429, 0.588, 10.684], [10.43, 6.488, 9.257], [6.643, 5.344, 6.139], [5.637, 10.237, 9.062], [2.336, 6.854, 8.457], [2.965, 3.714, 7.683], [6.07, 1.26, 8.694], [8.259, 5.657, 13.033], [6.762, 9.647, 13.822], [10.417, 3.417, 6.75], [4.815, 8.59, 6.743], [2.624, 2.65, 14.712], [9.85, 0.458, 8.783], [9.583, 10.006, 11.154], [9.929, 0.391, 15.659], [3.984, 4.314, 11.76], [1.494, 7.306, 11.138], [3.967, 4.629, 5.476], [7.546, 1.38, 8.047], [0.984, 8.976, 9.348], [8.775, 1.147, 14.845], [3.644, 0.997, 6.958], [3.87, 9.921, 6.528], [9.304, 4.615, 6.52], [5.865, 6.194, 12.15], [1.226, 3.705, 5.768], [8.694, 6.884, 9.282], [7.395, 5.736, 11.717], [8.76, 9.914, 6.701], [3.258, 1.998, 5.712], [0.24, 10.335, 9.984], [7.424, 0.219, 14.952], [5.944, 2.341, 9.931], [7.19, 10.233, 12.311], [9.268, 1.053, 13.275], [2.073, 2.758, 8.635], [8.69, 7.472, 19.77], [3.46, 8.895, 21.702], [5.133, 3.688, 18.252], [0.774, 1.674, 17.468], [1.707, 7.781, 21.987], [1.772, 4.967, 19.556], [8.775, 1.836, 19.62], [8.875, 5.512, 15.654], [7.216, 9.963, 18.128], [10.098, 9.776, 18.577], [5.232, 2.322, 19.862], [9.058, 8.278, 15.958], [3.607, 0.909, 19.312], [3.434, 6.205, 19.41], [3.588, 2.298, 17.82], [10.458, 10.368, 23.09], [8.707, 3.966, 23.516], [5.206, 3.965, 23.524], [3.523, 4.883, 17.772], [8.709, 1.16, 23.465], [1.71, 9.22, 23.514], [0.109, 7.243, 17.86], [6.464, 2.12, 17.614], [6.633, 4.836, 17.646], [10.457, 8.895, 21.701], [8.706, 9.217, 23.516], [5.207, 6.408, 23.466], [3.459, 5.115, 23.092], [10.455, 1.118, 21.505], [3.46, 10.364, 23.093], [1.704, 6.409, 23.459], [0.124, 4.479, 17.749], [1.704, 1.161, 23.462], [10.438, 5.917, 19.383], [8.702, 8.47, 17.839], [3.448, 7.777, 18.031], [6.958, 10.366, 23.092], [3.46, 3.646, 21.701], [8.706, 2.53, 21.99], [1.686, 7.464, 19.925], [6.954, 3.646, 21.703], [3.459, 1.118, 21.51], [5.208, 9.216, 23.519], [1.906, 3.58, 17.949], [6.952, 6.369, 21.51], [1.996, 3.738, 15.706], [6.955, 8.897, 21.7], [1.744, 2.318, 19.779], [10.457, 6.368, 21.506], [8.706, 7.781, 21.99], [6.956, 5.114, 23.094], [0.159, 0.992, 19.386], [5.255, 10.253, 19.814], [5.335, 8.802, 18.376], [5.205, 7.509, 19.91], [1.562, 8.661, 18.228], [1.71, 3.967, 23.516], [3.459, 6.369, 21.508], [5.211, 1.159, 23.468], [6.406, 2.661, 12.616], [8.709, 6.406, 23.46], [8.991, 6.998, 14.432], [6.967, 6.078, 19.359], [10.459, 3.644, 21.701], [5.208, 7.778, 21.991], [1.709, 2.53, 21.989], [10.458, 5.115, 23.089], [1.951, 10.257, 19.428], [6.887, 1.056, 19.315], [4.294, 10.317, 17.505], [5.207, 2.528, 21.993], [6.956, 1.12, 21.508], [7.246, 4.004, 14.165], [5.177, 5.016, 19.76], [3.295, 10.071, 9.588], [6.399, 8.813, 10.536], [1.584, 9.715, 16.541], [2.395, 2.681, 13.005], [6.836, 7.479, 17.857], [5.321, 0.899, 15.952], [0.821, 5.697, 15.847], [1.786, 1.247, 14.966], [8.643, 4.936, 19.339], [1.051, 0.652, 12.848], [8.576, 3.968, 17.146], [4.673, 1.413, 12.762]]}, "structure_after_r2SCAN": {"cell_angstrom": [10.5, 10.5, 29.0], "elements": "O Si O Si O O O Si O O Si Si O O Si Si O Si O Si O O O O O O Si O O Si Si O Si O O O O O O O O O Si O Si Si Si Si O O O O O O O O Si Si O O O O Si Si O O Si O O O O Si O O Hf O Hf O O O O O O O Hf Hf O Hf O O O O O O O O O O O Hf O Hf O O O Hf Hf O Hf O Hf O O O O Hf O O O O O Hf Hf Hf O Hf O Hf O O O O O Hf Hf O Hf Hf Hf O Hf O Hf O Na O Na Na O O O Dy Na O O Na Dy Na", "tags": "10011010111001110001011000111001110010000001100101111000100010110011111012112111111111122212211122222221211122212221212122211111222121122221112211111111111111", "positions_angstrom": [[8.968, 2.282, 15.326], [8.084, 5.656, 6.904], [2.458, 1.23, 8.101], [2.722, 3.582, 11.667], [4.275, 6.469, 10.26], [4.621, 7.228, 5.809], [2.455, 3.011, 10.183], [8.967, 0.831, 7.489], [0.807, 6.664, 13.613], [5.589, 9.633, 14.254], [4.516, 5.822, 11.732], [7.81, 8.662, 7.106], [7.625, 8.585, 8.739], [3.415, 6.475, 12.753], [1.803, 6.3, 12.416], [7.081, 2.724, 11.135], [8.011, 5.58, 8.533], [2.859, 3.557, 6.071], [8.404, 7.239, 6.577], [8.665, 0.376, 11.843], [5.014, 1.647, 7.547], [4.671, 2.023, 14.692], [7.527, 4.276, 10.834], [6.356, 9.006, 6.474], [0.539, 3.223, 8.269], [4.599, 8.04, 8.273], [1.459, 0.255, 16.033], [8.154, 6.859, 10.795], [7.792, 7.932, 13.878], [5.016, 5.669, 6.223], [3.93, 6.607, 8.699], [8.346, 1.659, 10.933], [1.224, 7.402, 9.539], [1.62, 4.73, 11.992], [9.648, 1.973, 6.54], [4.716, 5.544, 7.801], [1.414, 0.613, 10.642], [10.43, 6.488, 9.257], [6.643, 5.344, 6.139], [5.637, 10.237, 9.062], [2.336, 6.854, 8.457], [2.965, 3.714, 7.683], [6.07, 1.26, 8.694], [8.456, 5.441, 13.017], [7.109, 9.355, 13.858], [10.417, 3.417, 6.75], [4.815, 8.59, 6.743], [3.115, 2.351, 14.565], [9.85, 0.458, 8.783], [9.617, 9.83, 11.054], [10.449, 0.09, 15.483], [4.205, 4.243, 11.652], [1.604, 7.227, 11.098], [3.967, 4.629, 5.476], [7.546, 1.38, 8.047], [0.984, 8.976, 9.348], [9.197, 0.824, 14.786], [3.644, 0.997, 6.958], [3.87, 9.921, 6.528], [9.304, 4.615, 6.52], [6.039, 6.116, 12.126], [1.226, 3.705, 5.768], [8.717, 6.867, 9.291], [7.56, 5.619, 11.726], [8.76, 9.914, 6.701], [3.258, 1.998, 5.712], [0.249, 10.32, 9.953], [7.832, -0.074, 14.954], [6.009, 2.301, 9.963], [7.336, 10.047, 12.342], [9.512, 0.806, 13.177], [2.073, 2.758, 8.635], [9.492, 7.014, 19.646], [4.264, 8.41, 21.561], [5.894, 3.246, 18.158], [1.399, 1.293, 17.324], [2.511, 7.296, 21.846], [2.545, 4.522, 19.428], [9.54, 1.405, 19.51], [9.478, 5.175, 15.609], [7.99, 9.5, 18.054], [10.84, 9.357, 18.473], [5.987, 1.867, 19.737], [9.684, 7.994, 15.84], [4.356, 0.46, 19.18], [4.2, 5.758, 19.265], [4.349, 1.835, 17.62], [11.262, 9.883, 22.949], [9.51, 3.48, 23.375], [6.009, 3.48, 23.382], [4.296, 4.425, 17.652], [9.513, 0.674, 23.324], [2.514, 8.734, 23.373], [0.886, 6.86, 17.689], [7.152, 1.637, 17.497], [7.39, 4.37, 17.543], [11.261, 8.41, 21.56], [9.51, 8.732, 23.375], [6.011, 5.923, 23.325], [4.263, 4.63, 22.951], [11.258, 0.633, 21.364], [4.264, 9.879, 22.952], [2.508, 5.924, 23.318], [0.886, 4.122, 17.626], [2.507, 0.676, 23.321], [11.221, 5.517, 19.232], [9.466, 8.045, 17.741], [4.217, 7.313, 17.878], [7.762, 9.881, 22.951], [4.264, 3.16, 21.56], [9.51, 2.045, 21.849], [2.46, 7.03, 19.757], [7.758, 3.161, 21.562], [4.263, 0.633, 21.369], [6.012, 8.731, 23.378], [2.638, 3.172, 17.808], [7.756, 5.884, 21.369], [2.576, 3.42, 15.626], [7.759, 8.412, 21.559], [2.546, 1.858, 19.615], [11.261, 5.882, 21.365], [9.51, 7.296, 21.849], [7.76, 4.629, 22.953], [0.917, 0.554, 19.256], [6.022, 9.806, 19.678], [6.112, 8.361, 18.252], [5.988, 7.06, 19.761], [2.366, 8.257, 18.041], [2.514, 3.482, 23.375], [4.263, 5.883, 21.367], [6.015, 0.674, 23.327], [6.605, 2.567, 12.623], [9.513, 5.921, 23.319], [9.386, 6.686, 14.402], [7.74, 5.623, 19.231], [11.262, 3.158, 21.56], [6.011, 7.293, 21.85], [2.513, 2.044, 21.848], [11.262, 4.63, 22.948], [2.7, 9.814, 19.284], [7.656, 0.611, 19.179], [4.921, 9.824, 17.446], [6.01, 2.043, 21.852], [7.76, 0.635, 21.367], [7.651, 3.716, 14.196], [5.949, 4.569, 19.654], [3.293, 10.078, 9.568], [6.403, 8.746, 10.51], [2.15, 9.36, 16.374], [2.733, 2.526, 12.918], [7.613, 7.02, 17.734], [5.724, 0.624, 15.932], [1.392, 5.412, 15.712], [2.284, 0.94, 14.804], [9.423, 4.509, 19.213], [1.253, 0.594, 12.787], [9.343, 3.564, 17.041], [5.136, 0.98, 12.695]]}, "notes_on_the_results": {"known_limit": "Where our DFT code holds a lanthanide's 4f shell in the core, it uses pslibrary's PAW files with an added f projector. That projector was set by agreement with VASP, so a repeat in VASP isn't wholly independent. "}, "run_times": ["melt and quench of 2 cells with the learned potential PET-MAD, 64 runs (158 atoms): 2,603 to 5,170 s each on 4 vCPUs (AMD EPYC, Intel Xeon).", "r²SCAN relaxation in our DFT code, 127 runs (158 atoms): 119 to 779 s each on 16 vCPUs (AMD EPYC, Intel Xeon).", "HSE06 single point in our DFT code, 4 runs (158 atoms): 431 to 1,361 s each on 16 vCPUs (AMD EPYC, Intel Xeon)."]}